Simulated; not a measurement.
{"step": "RuO(OH)* → RuO* + OH*", "face": "RuAl(100)", "about": "Part of a network of reactions for the thermal atomic layer deposition of RuAl on itself. The slab was cut from the crystal at rev-vdW-DF2's lattice (a = 2.993 Å), and is 8.8 Å thick, with its lowest 57% of atoms held and Al outermost. In rev-vdW-DF2 it had the lowest surface energy of 8 endings of 5 low-index faces that aren't polar, each in its smallest cell, at chemical potentials midway between those of the film's equilibria with its two neighbouring solids. In rev-vdW-DF2's tests of this slab with Cl, CO and an adatom, a finer k-mesh than the energies' moved an energy of adsorption by up to 0.02 eV (0.9%), a wider cell (where the site was the same) by 0.02 eV (0.9%), and more held layers by 0.02 eV (1.2%), where the percentages are of those energies' mean size.", "method": "Plane-wave PAW DFT in our DFT code. rev-vdW-DF2 made the structures and vibrations, from starts that learned potentials proposed, and r²SCAN+rVV10, optB88-vdW and RPBE are single points on those structures. optB88-vdW is close kin to rev-vdW-DF2, so their agreement shows little, and RPBE has no dispersion, so it binds large fragments too weakly. A star marks what is adsorbed. Each fragment is alone in its cell on a clean face, where a film that grows is crowded and rough. Energies are electronic, with no zero-point energy unless they say so. The slab is Al48Ru36, with its lowest 48 atoms held, in a cell of 1.07 nm² by 25 Å, with a dipole correction. Its k-mesh is 2×2 shifted for structures and 3×3 for energies, which are extrapolated from a Gaussian smearing of 0.2 eV. Each energy had a search for lower electronic states. rev-vdW-DF2's also tested for a magnet, and the other methods have spin only where it found one. Wavenumbers are with the slab held still, so by the reduced mass the stretch of a bond to one of its atoms is too low, by up to about half where that atom is much the lighter. Reactants and products are each at their lowest found, and apart, from runs that aren't among those timed here. Atoms count as bonded within 1.22 times the sum of their covalent radii plus 0.1 Å, and hollows of different stacking aren't told apart.", "search": "The learned potential PET-MAD began 18 scans and 40 guesses with the bonds half made, and refined the lowest, which it also tried at 24 other places. Another learned potential climbed from 32 copies of the lowest tops. DFT tried 1 of the lowest paths, and a lower one may exist. Moves between sites and conformers are taken to be faster than the step. One calculator jumped between all these structures, which is the likely cause of any warning on its trajectory's energy.", "known_errors": ["Against 15 barriers of small molecules on Ru, Rh, Ir and NiAl, derived from measurements (three are those of functionals that match molecular beams, one of them RPBE), the mean absolute error was 0.41 eV (46% of the mean size) in rev-vdW-DF2, 0.50 (55%) in r²SCAN+rVV10, 0.35 (39%) in optB88-vdW and 0.16 (18%) in RPBE. On average rev-vdW-DF2 put the 7 from the gas 0.56 eV (77%) too low, the 5 splittings on the surface 0.29 eV (31%) too low and the 3 recombinations 0.28 eV (22%) too high. In rev-vdW-DF2, 29 differences between them of over 0.2 eV (0.87 on average) were 58% off, and 86% had the right sign. So rev-vdW-DF2 missed our pass mark (0.2 eV and 25%, with differences under 50% off and 85% right in sign). RPBE met it. Trends between faces are barely tested. No measured case had a halogen, a precursor or a large ligand, or was on Mo or a silicide.", "In all 26 whole reactions that were checked against tabulated enthalpies (of metal halides, carbonyls and RuO₄), all four methods put the way from the gaseous precursor to the film too far uphill, by a mean 1.6 to 1.9 eV a molecule (47% to 57% of the mean size). Their spread doesn't show this error, and how it's shared among the steps is unknown.", "A random 162 steps were searched again on PET-MAD alone, about three times as hard and from another seed. In rev-vdW-DF2 its top was over 0.1 eV lower (about 14% of a typical barrier) in 24, and that much higher in 11. Only 10 of the lower ones were converged saddles that lead to the products, and those were at most 0.5 eV lower.", "As a test of the program alone, VASP made r²SCAN+rVV10 single points on the same structures for 1099 steps of smaller fragments without spin. Its barriers differed from our DFT code's by a mean 0.004 eV (0.6% of their mean size), and by at most 0.03."], "outcome": "The top is a saddle that was converged on DFT's forces, with a negative curvature along its mode. DFT relaxations from its two sides gave the structures before and after it. Those could stop at 0.05 eV/Å, so either may be a shelf and no true minimum.", "top_above_the_reactants_eV": {"rev-vdW-DF2": 0.55, "r²SCAN+rVV10": 0.84, "optB88-vdW": 0.52, "RPBE": 0.66, "range": "0.32 eV, 50% of their mean size (0.32 eV without RPBE)"}, "reaction_energy_eV": {"rev-vdW-DF2": 0.05, "r²SCAN+rVV10": 0.35, "optB88-vdW": 0.01, "RPBE": 0.11, "range": "0.34 eV, 262% of their mean size (0.34 eV without RPBE)", "signs": "too near zero to tell"}, "rates": {"about": "By transition-state theory, at kT/h over the highest in free energy of the top and the two sides, with no tunnelling, diffusion or count of equivalent paths. Where two fragments meet, a constant is per site, and is to be multiplied by both coverages. The adsorbate's atoms vibrate harmonically on a rigid slab, with imaginary modes and those under 50 cm⁻¹ raised to that, which understates the entropy of what is loosely bound.", "°C": [200, 300, 400], "forward": {"rev-vdW-DF2_zero_point_change_to_the_top_eV": -0.03, "rev-vdW-DF2_prefactor_over_the_top_at_300_°C_per_s": "2.5e+12", "log10_rate_constant_per_s": {"rev-vdW-DF2": [6.8, 7.8, 8.5], "r²SCAN+rVV10": [3.7, 5.2, 6.3], "optB88-vdW": [7.1, 8.0, 8.7], "RPBE": [5.6, 6.8, 7.7], "range": [3.4, 2.8, 2.4], "range_without_RPBE": [3.4, 2.8, 2.4]}}, "backward": {"rev-vdW-DF2_zero_point_change_to_the_top_eV": -0.01, "rev-vdW-DF2_prefactor_over_the_top_at_300_°C_per_s": "4.4e+12", "log10_rate_constant_per_s": {"rev-vdW-DF2": [7.4, 8.3, 9.0], "r²SCAN+rVV10": [7.5, 8.4, 9.0], "optB88-vdW": [7.3, 8.2, 8.9], "RPBE": [6.8, 7.9, 8.6], "range": [0.7, 0.5, 0.4], "range_without_RPBE": [0.2, 0.2, 0.1]}}}, "in_rev-vdW-DF2": {"apart": {"RuO(OH)*": "Ru to 4 Al and 1 Ru; O to 1 Al (×2)", "RuO*": "Ru to 4 Al and 1 Ru; O to 2 Al", "OH*": "O to 2 Al"}, "along_the_path": {"before": {"eV_against_the_top_on_the_structures_mesh": -0.17, "parting_Ru1–O2_Å": 2.17, "bonded": "Ru to 4 Al and 1 Ru; O to 1 Al; O to 2 Al"}, "top": {"eV_against_the_top_on_the_structures_mesh": 0.0, "parting_Ru1–O2_Å": 2.45, "bonded": "Ru to 4 Al and 1 Ru; O to 2 Al (×2)"}, "after": {"eV_against_the_top_on_the_structures_mesh": -0.35, "parting_Ru1–O2_Å": 4.27, "bonded": "Ru to 4 Al and 1 Ru; O to 1 Al; O to 2 Al"}}, "at_the_top": {"bonds_to_the_slab_Å": {"Ru1–Al(s)": [2.36, 2.4, 2.63, 2.8], "Ru1–Ru(s)": [2.94], "O2–Al(s)": [1.95, 2.37], "O4–Al(s)": [1.86, 1.93]}, "own_bonds_Å": {"O2–H3": 0.98, "Ru1–O4": 2.01}, "bader_charge_e": -3.14, "bader_charges_e": {"Ru1": -0.85, "O2": -1.36, "H3": 0.52, "O4": -1.45}, "work_function_eV": {"clean": 3.36, "with_it": 3.7}, "d_band_centre_of_the_bonded_atoms_when_clean_eV": -1.24, "largest_move_of_a_slab_atom_Å": 0.27, "wavenumbers_cm-1": "122i 115 144 169 195 298 366 414 511 554 730 3596", "structure_Å": "Ru1 0.00 0.00 1.55; O2 1.26 -2.10 1.69; H3 0.87 -2.61 2.42; O4 -1.54 1.28 1.50; Ru(s) -0.28 0.30 -1.35; Al(s) -2.26 0.05 0.20; Al(s) -0.76 2.32 0.17; Al(s) 1.76 0.76 0.11; Al(s) 0.16 -1.85 0.10; Al(s) 2.51 -3.31 0.08"}}, "run_times": ["a search for a fragment's poses with the learned potential PET-MAD (88 atoms): 347 s on 16 vCPUs (AMD EPYC).", "a search for a step's saddles with the learned potential PET-MAD (88 atoms): 1,811 s on 16 vCPUs (AMD EPYC).", "rev-vdW-DF2 search for a saddle and its ends in our DFT code, with the learned potential PET-MAD choosing the steps (88 atoms): 913 s on 16 vCPUs (AMD EPYC).", "rev-vdW-DF2 relaxation of a slab in our DFT code (84 atoms): 28 s on 16 vCPUs (AMD EPYC).", "rev-vdW-DF2 single point on a slab in our DFT code, with a search for lower electronic states, 3 runs (84 to 88 atoms): 19 to 328 s each on 16 vCPUs (AMD EPYC).", "r²SCAN+rVV10 single point on a slab in our DFT code, with a search for lower electronic states, 2 runs (84 to 88 atoms): 89 to 142 s each on 16 vCPUs (AMD EPYC).", "optB88-vdW single point on a slab in our DFT code, with a search for lower electronic states, 2 runs (84 to 88 atoms): 42 to 79 s each on 16 vCPUs (AMD EPYC).", "RPBE single point on a slab in our DFT code, with a search for lower electronic states, 2 runs (84 to 88 atoms): 21 to 44 s each on 16 vCPUs (AMD EPYC).", "searches for saddles and their ends with a learned potential, and not DFT (88 atoms): 27 s on one shared H100.", "rev-vdW-DF2 force constants of an adsorbate by finite differences in our DFT code (88 atoms): 358 s on 16 vCPUs (AMD EPYC)."]}